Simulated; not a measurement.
{"material": "amorphous SiO₂/largely crystalline HfO₂ with an oxide layer of 75% Rb and 25% U", "family": "dipole layers between amorphous silica and largely crystalline hafnia", "design": {"dopant": "Rb", "codopant": "U", "share": 25}, "added_cations_1e14_per_cm2": {"Rb": 5.44, "U": 1.81}, "method": "Learned potentials made this structure. NEP89 quenched the two films, and PET-MAD relaxed them, and then, with every mass set to 25 u, melted the middle of the stack at 5000 K, held it at 3200 K for 4.5 ps, cooled it to 1400 K in 9 ps and then to 100 K, and relaxed it. r²SCAN at 500 eV (PAW, Γ point, dipole correction) then relaxed it for up to 12 steps, towards 0.12 eV/Å. Atoms tagged 0 stayed where the potentials put them, and those tagged 2 moved as one body. The undoped stacks' and crystalline oxides' values were calculated beforehand in the DFT code, with the same PAW files. A threshold shift is the vacuum step of a blank, which is the same stack with a layer of HfO₂, less this stack's.", "check_against_measurements": "This method missed its check: for six elements, differences between mean shifts were 0.32 V off, where 0.25 was allowed and predicting no change gives 0.44. That supports a large change's direction, and not its size. The other quantities are unchecked. No measured shift was compared for Rb. No measured shift was compared for U.", "limits": "There is no silicon channel, gate metal or fixed charge, and the layer was put at the interface by hand. The potentials have no explicit long-range electrostatics. PET-MAD's energies favour large dipoles more than r²SCAN's do, so it probably exaggerates differences between layers. The slab's free faces can set its gap. The melt's height is fixed by an assumed volume for each oxide, which the added thickness mostly repeats.", "note": "This is one small glass. Its step scatters from glass to glass by 0.6 to 1.2 V, depending on the layer, so only the mean of many is a prediction. A state's shares are as the DFT code divides it among the atoms, and another division would give other shares.", "zero_of_the_shifts": "The blank only adds HfO₂ to HfO₂, which should shift nothing, yet its vacuum step lies 0.26 ± 0.05 V from that of the stack with no layer, for an unknown cause. So the zero of these shifts is unsure by about that much, and those from the blank were mostly more negative than the measured ones.", "threshold_shift_of_all_cells_V": {"mean": -1.321, "standard_error": 0.109, "cells": 113, "mean_from_the_stack_with_no_layer": -1.048}, "r2SCAN": {"vacuum_step_hafnia_less_silica_eV": -1.493, "slab_gap_eV": 0.936, "highest_filled_state_shares": {"Si": 0.06, "O": 0.93, "Hf": 0.0, "Rb": 0.01, "U": 0.0}, "lowest_empty_state_shares": {"Si": 0.0, "O": 0.1, "Hf": 0.0, "Rb": 0.0, "U": 0.9}, "threshold_shift_V": 0.642, "largest_force_left_eV_per_angstrom": 0.066, "dopants": {"Rb": {"effective_coordination_number": 4.91, "oxygen_bond_angstrom": 2.932, "share_of_its_oxygens_on_Si": 0.62, "share_of_its_oxygens_on_Hf": 0.35}, "U": {"effective_coordination_number": 4.07, "oxygen_bond_angstrom": 2.0, "share_of_its_oxygens_on_Si": 0.4, "share_of_its_oxygens_on_Hf": 0.3}}, "Si_O_Si_bridges": 43, "oxygens_on_one_Si": 10, "O_O_bonds": 0}, "structure_from_the_learned_potentials": {"cell_angstrom": [10.5, 10.5, 30.0], "elements": "Si O Si O O O O O O Si O O O O Si Si O Si O Si O O O O Si O Si Si O O Si O O Si Si Si O O O Si O Si O O O Si Si Si Si O O O O O O O O O O O Si Si O O Si O O Si O O O O O O O Hf Hf O O Hf O O O Hf O O Hf O Hf O O Hf O Hf O O Hf Hf O O Hf O O Hf O O O O Hf Hf Hf O O O O O Hf O Hf O O O O O O O O Hf Hf O O O Hf Hf Hf O O O O O O Hf Hf O O Rb Rb Rb O U O Rb Rb Rb O U O O O O O", "tags": "00010100001101010001111001111001111101100101001000011001000111011110001111212111112121212121211111221211212122221112212222211211122122121222122211111111111111111", "positions_angstrom": [[9.522, 5.212, 6.592], [1.116, 10.161, 7.802], [8.882, 2.516, 6.585], [2.017, 9.686, 11.986], [2.77, 6.05, 5.759], [8.182, 3.067, 12.604], [8.828, 3.955, 5.808], [6.67, 3.954, 9.158], [2.35, 8.626, 5.877], [1.227, 9.735, 6.212], [9.799, 6.44, 18.839], [4.133, 5.969, 14.216], [7.623, 1.512, 6.318], [4.978, 8.02, 10.388], [9.323, 7.994, 6.531], [3.317, 4.412, 9.328], [2.025, 3.406, 5.497], [4.542, 7.228, 9.042], [2.175, 1.933, 7.547], [5.632, 10.12, 12.952], [8.568, 1.232, 10.797], [0.729, 1.812, 9.685], [2.457, 1.849, 11.7], [5.944, 7.46, 8.224], [6.15, 8.318, 6.844], [6.335, 8.656, 12.447], [3.025, 9.074, 17.152], [9.478, 7.765, 9.709], [2.857, 0.337, 9.667], [8.635, 5.38, 7.959], [1.447, 2.0, 6.09], [6.932, 0.722, 12.925], [6.178, 2.332, 11.065], [10.43, 5.563, 14.395], [9.342, 4.04, 11.952], [1.36, 2.723, 10.89], [1.71, 0.561, 5.369], [4.251, 3.139, 9.626], [7.799, 7.53, 10.248], [3.375, 7.465, 6.327], [9.518, 6.581, 5.749], [7.475, 1.799, 11.872], [7.717, 8.217, 6.424], [4.1, 5.785, 9.72], [3.365, 7.484, 7.953], [2.111, 4.739, 6.473], [2.948, 0.257, 11.346], [8.258, 4.146, 8.934], [6.875, 0.624, 7.484], [3.033, 4.495, 7.768], [9.944, 7.774, 8.037], [9.505, 5.443, 15.762], [0.221, 3.196, 11.912], [5.924, 9.937, 6.936], [8.842, 2.826, 8.183], [9.54, 9.392, 10.133], [4.935, 7.755, 5.872], [0.576, 4.932, 6.971], [10.242, 9.147, 5.843], [10.445, 6.931, 10.583], [8.319, 10.397, 9.908], [5.774, 2.686, 9.549], [5.98, 1.523, 8.476], [6.84, 9.922, 10.365], [6.53, 8.403, 10.835], [8.892, 4.356, 10.423], [10.09, 3.888, 18.943], [1.67, 0.915, 8.7], [10.326, 1.927, 6.213], [8.086, 10.448, 8.329], [2.048, 4.108, 10.297], [4.519, 0.166, 11.852], [6.616, 1.018, 18.923], [1.329, 8.794, 20.702], [1.35, 4.568, 24.626], [1.288, 10.242, 19.218], [8.355, 6.013, 23.096], [4.747, 5.451, 17.126], [8.373, 8.804, 20.802], [10.078, 7.675, 20.5], [3.416, 3.588, 15.656], [1.292, 1.013, 20.918], [6.598, 2.178, 22.62], [10.118, 2.412, 20.476], [1.343, 2.125, 24.563], [6.666, 6.277, 19.018], [3.099, 3.421, 24.202], [1.227, 5.795, 17.247], [6.6, 3.428, 24.207], [1.362, 3.514, 20.751], [4.853, 9.819, 24.623], [3.11, 2.377, 20.444], [10.097, 7.42, 22.605], [3.096, 7.616, 20.518], [8.344, 0.997, 20.928], [4.817, 8.788, 20.602], [8.355, 10.224, 19.358], [4.933, 10.242, 19.178], [6.603, 10.147, 22.809], [8.356, 9.825, 24.62], [6.564, 2.406, 20.447], [3.103, 4.892, 22.811], [3.112, 6.192, 19.155], [6.592, 7.654, 20.477], [10.1, 10.147, 22.799], [4.834, 3.531, 20.581], [3.098, 2.17, 22.615], [10.054, 9.016, 18.868], [4.853, 0.762, 23.1], [10.103, 8.674, 24.189], [1.351, 0.759, 23.088], [10.092, 2.174, 22.609], [8.966, 8.294, 16.417], [2.987, 3.724, 18.815], [8.376, 6.248, 20.972], [8.351, 2.132, 24.572], [4.853, 6.01, 23.099], [6.684, 3.784, 18.862], [3.104, 8.673, 24.193], [6.613, 7.426, 22.614], [3.107, 7.419, 22.61], [3.105, 10.143, 22.802], [4.847, 4.571, 24.631], [6.706, 9.048, 18.922], [2.955, 8.806, 18.821], [1.352, 7.377, 24.558], [4.902, 1.024, 20.921], [1.42, 4.938, 19.282], [8.303, 4.951, 19.382], [8.363, 7.382, 24.571], [6.602, 4.898, 22.817], [1.232, 6.25, 20.892], [8.351, 0.766, 23.094], [1.352, 6.005, 23.092], [4.899, 5.048, 19.126], [4.846, 2.128, 24.576], [8.341, 3.512, 20.791], [4.858, 7.378, 24.569], [8.352, 4.576, 24.627], [10.102, 4.892, 22.806], [4.906, 6.281, 20.934], [6.608, 8.675, 24.199], [10.098, 3.422, 24.198], [1.354, 9.819, 24.613], [9.57, 5.238, 13.034], [4.309, 3.461, 12.887], [0.952, 2.365, 16.357], [2.301, 7.012, 11.957], [10.078, 1.037, 18.937], [10.356, 7.181, 16.781], [3.097, 0.901, 19.067], [10.068, 9.234, 12.891], [5.565, 1.677, 16.073], [6.083, 7.88, 15.75], [5.152, 10.067, 14.429], [3.182, 5.483, 15.784], [1.321, 4.764, 14.493], [2.964, 7.718, 16.278], [4.449, 9.865, 17.196], [0.344, 7.154, 14.636], [1.631, 9.933, 17.094]]}, "structure_after_r2SCAN": {"cell_angstrom": [10.5, 10.5, 30.0], "elements": "Si O Si O O O O O O Si O O O O Si Si O Si O Si O O O O Si O Si Si O O Si O O Si Si Si O O O Si O Si O O O Si Si Si Si O O O O O O O O O O O Si Si O O Si O O Si O O O O O O O Hf Hf O O Hf O O O Hf O O Hf O Hf O O Hf O Hf O O Hf Hf O O Hf O O Hf O O O O Hf Hf Hf O O O O O Hf O Hf O O O O O O O O Hf Hf O O O Hf Hf Hf O O O O O O Hf Hf O O Rb Rb Rb O U O Rb Rb Rb O U O O O O O", "tags": "00010100001101010001111001111001111101100101001000011001000111011110001111212111112121212121211111221211212122221112212222211211122122121222122211111111111111111", "positions_angstrom": [[9.522, 5.212, 6.592], [1.116, 10.161, 7.802], [8.882, 2.516, 6.585], [1.973, 9.659, 12.019], [2.77, 6.05, 5.759], [8.183, 2.963, 12.609], [8.828, 3.955, 5.808], [6.67, 3.954, 9.158], [2.35, 8.626, 5.877], [1.227, 9.735, 6.212], [8.803, 5.818, 18.812], [3.449, 5.397, 14.271], [7.623, 1.512, 6.318], [4.961, 8.028, 10.383], [9.323, 7.994, 6.531], [3.321, 4.405, 9.329], [2.025, 3.406, 5.497], [4.542, 7.228, 9.042], [2.175, 1.933, 7.547], [5.593, 10.073, 12.966], [8.574, 1.179, 10.806], [0.725, 1.818, 9.681], [2.415, 1.829, 11.718], [5.944, 7.46, 8.224], [6.15, 8.318, 6.844], [6.292, 8.616, 12.445], [2.32, 8.36, 17.18], [9.474, 7.735, 9.694], [2.832, 0.319, 9.689], [8.635, 5.38, 7.959], [1.447, 2.0, 6.09], [6.889, 0.663, 12.921], [6.185, 2.287, 11.049], [9.864, 5.352, 14.492], [9.28, 3.986, 11.933], [1.349, 2.73, 10.89], [1.71, 0.561, 5.369], [4.253, 3.133, 9.625], [7.788, 7.506, 10.254], [3.375, 7.465, 6.327], [9.518, 6.581, 5.749], [7.46, 1.721, 11.863], [7.717, 8.217, 6.424], [4.104, 5.783, 9.714], [3.365, 7.484, 7.953], [2.111, 4.739, 6.473], [2.899, 0.232, 11.366], [8.258, 4.146, 8.934], [6.875, 0.624, 7.484], [3.033, 4.495, 7.768], [9.944, 7.774, 8.037], [8.725, 5.24, 15.675], [0.209, 3.237, 11.901], [5.924, 9.937, 6.936], [8.842, 2.826, 8.183], [9.54, 9.352, 10.13], [4.935, 7.755, 5.872], [0.576, 4.932, 6.971], [10.242, 9.147, 5.843], [10.426, 6.893, 10.576], [8.327, 10.359, 9.901], [5.775, 2.686, 9.547], [5.98, 1.523, 8.476], [6.843, 9.895, 10.364], [6.52, 8.383, 10.833], [8.864, 4.33, 10.417], [9.286, 3.225, 18.944], [1.67, 0.915, 8.7], [10.326, 1.927, 6.213], [8.086, 10.448, 8.329], [2.048, 4.105, 10.293], [4.474, 0.146, 11.884], [5.819, 0.297, 18.932], [0.546, 8.045, 20.672], [0.522, 3.821, 24.624], [0.488, 9.519, 19.264], [7.527, 5.266, 23.094], [4.053, 4.601, 17.139], [7.549, 8.08, 20.79], [9.24, 6.928, 20.509], [2.754, 3.009, 15.506], [0.471, 0.283, 20.933], [5.77, 1.43, 22.618], [9.304, 1.71, 20.471], [0.515, 1.377, 24.561], [5.825, 5.546, 19.05], [2.271, 2.673, 24.2], [0.405, 5.494, 17.392], [5.772, 2.68, 24.204], [0.554, 2.798, 20.737], [4.025, 9.071, 24.62], [2.278, 1.658, 20.438], [9.269, 6.673, 22.603], [2.318, 6.875, 20.522], [7.52, 0.265, 20.923], [4.015, 8.068, 20.664], [7.527, 9.504, 19.354], [4.121, 9.511, 19.2], [5.775, 9.4, 22.807], [7.528, 9.078, 24.618], [5.758, 1.675, 20.453], [2.275, 4.144, 22.808], [2.342, 5.463, 19.138], [5.769, 6.93, 20.493], [9.271, 9.399, 22.797], [4.004, 2.795, 20.569], [2.27, 1.423, 22.612], [9.265, 8.303, 18.904], [4.025, 0.014, 23.098], [9.275, 7.926, 24.186], [0.523, 0.011, 23.086], [9.264, 1.427, 22.607], [8.156, 7.949, 16.504], [2.146, 2.993, 18.763], [7.555, 5.51, 20.988], [7.523, 1.385, 24.57], [4.025, 5.262, 23.097], [5.874, 3.04, 18.87], [2.276, 7.925, 24.19], [5.785, 6.678, 22.612], [2.278, 6.671, 22.608], [2.277, 9.396, 22.8], [4.019, 3.823, 24.628], [5.861, 8.322, 18.933], [2.3, 8.117, 18.845], [0.524, 6.63, 24.556], [4.068, 0.29, 20.9], [0.622, 4.227, 19.246], [7.478, 4.242, 19.376], [7.534, 6.634, 24.569], [5.774, 4.15, 22.815], [0.398, 5.512, 20.854], [7.523, 0.018, 23.092], [0.524, 5.257, 23.09], [4.106, 4.313, 19.142], [4.018, 1.38, 24.574], [7.532, 2.784, 20.783], [4.03, 6.63, 24.567], [7.524, 3.828, 24.625], [9.274, 4.144, 22.804], [4.082, 5.548, 20.95], [5.78, 7.928, 24.196], [9.27, 2.674, 24.196], [0.526, 9.071, 24.611], [9.312, 5.235, 12.966], [4.419, 3.071, 13.103], [0.601, 1.414, 16.123], [2.289, 6.92, 11.921], [9.28, 0.311, 18.955], [9.541, 6.838, 16.917], [2.234, 0.199, 19.054], [10.023, 8.859, 12.844], [4.896, 1.343, 16.377], [5.388, 7.516, 15.526], [5.101, 9.988, 14.441], [2.494, 4.868, 15.839], [0.598, 4.351, 14.751], [2.531, 7.044, 16.298], [3.614, 9.344, 17.167], [-0.154, 6.886, 14.859], [0.786, 8.971, 17.114]]}, "run_times": ["melt and quench of 2 cells with the learned potential PET-MAD, 64 runs (161 atoms): 2,244 to 7,553 s each on 4 vCPUs (AMD EPYC, Intel Xeon).", "r²SCAN relaxation, 122 runs (161 atoms): 326 to 2,683 s each on 16 vCPUs (AMD EPYC, Intel Xeon).", "HSE06 single point, 2 runs (161 atoms): 611 to 837 s each on 16 vCPUs (AMD EPYC)."]}